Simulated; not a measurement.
{"material": "amorphous Ga₀.₈La₀.₂O₁.₀₉N₀.₂₇ on GaN", "family": "amorphous insulators on GaN and silicon carbide", "design": {"channel": "GaN", "host": "Ga", "guest": "La", "share": 0.2, "nitrogen": 0.2}, "what": "one periodic stack of amorphous Ga₀.₈La₀.₂O₁.₀₉N₀.₂₇ and GaN(0001), with two interfaces", "formula": "Ga164La11H18N137O66", "method": "Quenched from the melt with the learned potential PET-MAD, and partly relaxed in r²SCAN with the channel's inner planes held. The barriers use this stack's line-up, HSE06 edges for the channel, and dielectric-dependent PBE0 edges for the vibrating glass. The channel is two mirrored halves, whose backs are capped with hydrogen and face each other across a gap.", "check_against_measurements": {"summary": "Barriers for holes were compared with 18 photoemission values from three groups, mostly of simple oxides on GaN. A change of insulator within one group's values was 0.63 eV off, against 1.03 eV for predicting no change, but among the metal oxides alone it was hardly better than predicting no change. Barriers for electrons failed the same check (1.6 eV off, no better than no change), and oxynitrides, the interface's own dipole and the other properties are unchecked.", "properties": {"barrier for holes": {"bar": "missed, with an error in a change of 0.63 eV, where 0.5 was allowed and predicting no change gives 1.03", "least_change_taken_as_resolved": "0.65 eV"}}, "failed": {"barrier for electrons": "an error in a change of 1.63 eV, against a bar of 0.50 and 1.60 for predicting no change"}}, "known_limit": "Against 12 measured cases on GaN and SiC, ten of this method's conduction edges were within about 0.8 eV, as often high as low. MgO's was about 3 eV too low, and that of an oxide of Al and Ti 1.5 eV too high. So a change in the barrier for electrons between insulators was no better than predicting none.", "caveats": ["By our own rule, a cell is partly crystallised if its cations' strongest Bragg peak is over half a perfect crystal's. Glassy ones have 0.15 to 0.4 of it, and some lie between.", "The hybrid's gaps of these glasses can miss those of real films by about 2 eV either way. Silica's is 9.9 eV against a measured 8.9 (Afanas'ev and Stesmans, 2000), and MgO's barriers on GaN are 2.3 eV for holes and 0.1 for electrons, against a measured 1.2 and 2.8 (Supardan and colleagues, 2019)."], "against_photoemission": "This very pair wasn't compared. In the check's Ga₂O₃ on GaN, the insulator's conduction edge over the channel's valence edge is 0.38 eV below one group's measured value, and the barrier for holes is within 0.1 eV of one group's measured value. Nitrogen moves the valence edge, and this design may miss by another amount.", "quench_ps": 13.8, "partly_crystallised": false, "strongest_bragg_peak_of_the_cations": 0.14, "barriers_ev": {"electrons": 0.5, "holes": 0.33}, "r2scan_gap_at_one_k_point_ev": 1.977, "largest_force_left_ev_angstrom": 0.019, "structure_from_learned_potential": {"lattice_angstrom": [[9.567, 5.524, 0.0], [-9.567, 5.524, 0.0], [0.0, 0.0, 48.141]], "sites_fractional": [["Ga", 0.9988, 0.4997, 0.5807], ["Ga", 0.1652, 0.8314, 0.5835], ["Ga", 0.9984, 0.9892, 0.587], ["Ga", 0.1684, 0.3327, 0.5814], ["Ga", 0.3286, 0.6607, 0.5827], ["Ga", 0.3341, 0.1645, 0.5837], ["Ga", 0.4968, 0.4966, 0.5818], ["Ga", 0.6625, 0.8295, 0.5814], ["Ga", 0.4985, 0.9986, 0.5802], ["Ga", 0.6732, 0.3377, 0.5832], ["Ga", 0.8251, 0.6622, 0.5831], ["Ga", 0.8336, 0.1631, 0.5806], ["N", 0.1655, 0.666, 0.5692], ["N", 0.3299, 0.9972, 0.5691], ["N", 0.1638, 0.1605, 0.5711], ["N", 0.331, 0.4977, 0.5684], ["N", 0.4952, 0.8293, 0.5689], ["N", 0.5013, 0.3308, 0.5699], ["N", 0.6621, 0.6639, 0.5684], ["N", 0.8348, 0.9953, 0.5704], ["N", 0.668, 0.1664, 0.5689], ["N", 0.834, 0.5019, 0.5687], ["N", 0.9963, 0.8282, 0.5707], ["N", 0.0006, 0.3327, 0.5688], ["Ga", 0.167, 0.6673, 0.5288], ["Ga", 0.3322, 0.9996, 0.5288], ["Ga", 0.166, 0.1649, 0.5298], ["Ga", 0.3333, 0.5001, 0.5284], ["Ga", 0.4993, 0.8324, 0.5285], ["Ga", 0.5002, 0.3327, 0.5292], ["Ga", 0.6662, 0.6661, 0.5285], ["Ga", 0.8344, 0.999, 0.5293], ["Ga", 0.667, 0.1673, 0.5285], ["Ga", 0.8329, 0.5004, 0.5285], ["Ga", 0.9995, 0.833, 0.5297], ["Ga", 0.0005, 0.3336, 0.5283], ["N", 0.0, 0.5, 0.5156], ["N", 0.1667, 0.8333, 0.5156], ["N", 0.0, 0.0, 0.5156], ["N", 0.1667, 0.3333, 0.5156], ["N", 0.3333, 0.6667, 0.5156], ["N", 0.3333, 0.1667, 0.5156], ["N", 0.5, 0.5, 0.5156], ["N", 0.6667, 0.8333, 0.5156], ["N", 0.5, 0.0, 0.5156], ["N", 0.6667, 0.3333, 0.5156], ["N", 0.8333, 0.6667, 0.5156], ["N", 0.8333, 0.1667, 0.5156], ["Ga", 0.0, 0.5, 0.4749], ["Ga", 0.1667, 0.8333, 0.4749], ["Ga", 0.0, 0.0, 0.4749], ["Ga", 0.1667, 0.3333, 0.4749], ["Ga", 0.3333, 0.6667, 0.4749], ["Ga", 0.3333, 0.1667, 0.4749], ["Ga", 0.5, 0.5, 0.4749], ["Ga", 0.6667, 0.8333, 0.4749], ["Ga", 0.5, 0.0, 0.4749], ["Ga", 0.6667, 0.3333, 0.4749], ["Ga", 0.8333, 0.6667, 0.4749], ["Ga", 0.8333, 0.1667, 0.4749], ["N", 0.1667, 0.6667, 0.4616], ["N", 0.3333, 1.0, 0.4616], ["N", 0.1667, 0.1667, 0.4616], ["N", 0.3333, 0.5, 0.4616], ["N", 0.5, 0.8333, 0.4616], ["N", 0.5, 0.3333, 0.4616], ["N", 0.6667, 0.6667, 0.4616], ["N", 0.8333, 1.0, 0.4616], ["N", 0.6667, 0.1667, 0.4616], ["N", 0.8333, 0.5, 0.4616], ["N", 0.0, 0.8333, 0.4616], ["N", 1.0, 0.3333, 0.4616], ["Ga", 0.1667, 0.6667, 0.421], ["Ga", 0.3333, 1.0, 0.421], ["Ga", 0.1667, 0.1667, 0.421], ["Ga", 0.3333, 0.5, 0.421], ["Ga", 0.5, 0.8333, 0.421], ["Ga", 0.5, 0.3333, 0.421], ["Ga", 0.6667, 0.6667, 0.421], ["Ga", 0.8333, 1.0, 0.421], ["Ga", 0.6667, 0.1667, 0.421], ["Ga", 0.8333, 0.5, 0.421], ["Ga", 0.0, 0.8333, 0.421], ["Ga", 1.0, 0.3333, 0.421], ["N", 0.0, 0.5, 0.4077], ["N", 0.1667, 0.8333, 0.4077], ["N", 0.0, 0.0, 0.4077], ["N", 0.1667, 0.3333, 0.4077], ["N", 0.3333, 0.6667, 0.4077], ["N", 0.3333, 0.1667, 0.4077], ["N", 0.5, 0.5, 0.4077], ["N", 0.6667, 0.8333, 0.4077], ["N", 0.5, 0.0, 0.4077], ["N", 0.6667, 0.3333, 0.4077], ["N", 0.8333, 0.6667, 0.4077], ["N", 0.8333, 0.1667, 0.4077], ["Ga", 0.0, 0.5, 0.367], ["Ga", 0.1667, 0.8333, 0.367], ["Ga", 0.0, 0.0, 0.367], ["Ga", 0.1667, 0.3333, 0.367], ["Ga", 0.3333, 0.6667, 0.367], ["Ga", 0.3333, 0.1667, 0.367], ["Ga", 0.5, 0.5, 0.367], ["Ga", 0.6667, 0.8333, 0.367], ["Ga", 0.5, 0.0, 0.367], ["Ga", 0.6667, 0.3333, 0.367], ["Ga", 0.8333, 0.6667, 0.367], ["Ga", 0.8333, 0.1667, 0.367], ["N", 0.1667, 0.6667, 0.3537], ["N", 0.3333, 1.0, 0.3537], ["N", 0.1667, 0.1667, 0.3537], ["N", 0.3333, 0.5, 0.3537], ["N", 0.5, 0.8333, 0.3537], ["N", 0.5, 0.3333, 0.3537], ["N", 0.6667, 0.6667, 0.3537], ["N", 0.8333, 1.0, 0.3537], ["N", 0.6667, 0.1667, 0.3537], ["N", 0.8333, 0.5, 0.3537], ["N", 0.0, 0.8333, 0.3537], ["N", 1.0, 0.3333, 0.3537], ["H", 0.3333, 1.0, 0.3325], ["H", 0.1667, 0.1667, 0.3325], ["H", 0.3333, 0.5, 0.3325], ["H", 0.5, 0.8333, 0.3325], ["H", 0.6667, 0.6667, 0.3325], ["H", 0.6667, 0.1667, 0.3325], ["H", 0.8333, 0.5, 0.3325], ["H", 0.0, 0.8333, 0.3325], ["H", 1.0, 0.3333, 0.3325], ["Ga", 0.0025, 0.4995, 1.0], ["Ga", 0.1687, 0.8316, 0.0013], ["Ga", 0.0071, 0.0029, 0.9952], ["Ga", 0.1689, 0.3322, 0.0006], ["Ga", 0.3352, 0.6635, 0.0022], ["Ga", 0.3327, 0.1635, 0.9999], ["Ga", 0.5024, 0.4984, 0.0009], ["Ga", 0.6704, 0.8334, 0.0037], ["Ga", 0.4997, 0.9977, 0.0018], ["Ga", 0.6658, 0.3316, 0.0009], ["Ga", 0.8348, 0.6667, 0.0004], ["Ga", 0.8301, 0.1611, 0.0004], ["N", 0.1681, 0.6648, 0.0142], ["N", 0.3341, 0.9978, 0.0142], ["N", 0.1664, 0.1646, 0.0128], ["N", 0.3358, 0.4973, 0.0142], ["N", 0.5015, 0.8327, 0.0144], ["N", 0.5003, 0.3318, 0.0136], ["N", 0.6669, 0.6634, 0.0142], ["N", 0.8405, 0.0006, 0.0132], ["N", 0.6657, 0.1652, 0.0136], ["N", 0.8342, 0.4984, 0.0127], ["N", 0.0027, 0.8353, 0.0124], ["N", 0.999, 0.3305, 0.0125], ["Ga", 0.1666, 0.6665, 0.0544], ["Ga", 0.3333, 1.0, 0.0544], ["Ga", 0.1658, 0.1654, 0.0534], ["Ga", 0.3337, 0.4992, 0.0545], ["Ga", 0.5, 0.8334, 0.0548], ["Ga", 0.4997, 0.3329, 0.0541], ["Ga", 0.6666, 0.6655, 0.0546], ["Ga", 0.8361, 0.001, 0.0538], ["Ga", 0.6669, 0.1667, 0.0543], ["Ga", 0.8337, 0.5001, 0.0538], ["Ga", 0.0004, 0.8348, 0.0533], ["Ga", 0.0001, 0.3331, 0.0536], ["N", 0.0, 0.5, 0.0672], ["N", 0.1667, 0.8333, 0.0672], ["N", 0.0, 0.0, 0.0672], ["N", 0.1667, 0.3333, 0.0672], ["N", 0.3333, 0.6667, 0.0672], ["N", 0.3333, 0.1667, 0.0672], ["N", 0.5, 0.5, 0.0672], ["N", 0.6667, 0.8333, 0.0672], ["N", 0.5, 0.0, 0.0672], ["N", 0.6667, 0.3333, 0.0672], ["N", 0.8333, 0.6667, 0.0672], ["N", 0.8333, 0.1667, 0.0672], ["Ga", 0.0, 0.5, 0.1079], ["Ga", 0.1667, 0.8333, 0.1079], ["Ga", 0.0, 0.0, 0.1079], ["Ga", 0.1667, 0.3333, 0.1079], ["Ga", 0.3333, 0.6667, 0.1079], ["Ga", 0.3333, 0.1667, 0.1079], ["Ga", 0.5, 0.5, 0.1079], ["Ga", 0.6667, 0.8333, 0.1079], ["Ga", 0.5, 0.0, 0.1079], ["Ga", 0.6667, 0.3333, 0.1079], ["Ga", 0.8333, 0.6667, 0.1079], ["Ga", 0.8333, 0.1667, 0.1079], ["N", 0.1667, 0.6667, 0.1212], ["N", 0.3333, 1.0, 0.1212], ["N", 0.1667, 0.1667, 0.1212], ["N", 0.3333, 0.5, 0.1212], ["N", 0.5, 0.8333, 0.1212], ["N", 0.5, 0.3333, 0.1212], ["N", 0.6667, 0.6667, 0.1212], ["N", 0.8333, 1.0, 0.1212], ["N", 0.6667, 0.1667, 0.1212], ["N", 0.8333, 0.5, 0.1212], ["N", 0.0, 0.8333, 0.1212], ["N", 1.0, 0.3333, 0.1212], ["Ga", 0.1667, 0.6667, 0.1618], ["Ga", 0.3333, 1.0, 0.1618], ["Ga", 0.1667, 0.1667, 0.1618], ["Ga", 0.3333, 0.5, 0.1618], ["Ga", 0.5, 0.8333, 0.1618], ["Ga", 0.5, 0.3333, 0.1618], ["Ga", 0.6667, 0.6667, 0.1618], ["Ga", 0.8333, 1.0, 0.1618], ["Ga", 0.6667, 0.1667, 0.1618], ["Ga", 0.8333, 0.5, 0.1618], ["Ga", 0.0, 0.8333, 0.1618], ["Ga", 1.0, 0.3333, 0.1618], ["N", 0.0, 0.5, 0.1751], ["N", 0.1667, 0.8333, 0.1751], ["N", 0.0, 0.0, 0.1751], ["N", 0.1667, 0.3333, 0.1751], ["N", 0.3333, 0.6667, 0.1751], ["N", 0.3333, 0.1667, 0.1751], ["N", 0.5, 0.5, 0.1751], ["N", 0.6667, 0.8333, 0.1751], ["N", 0.5, 0.0, 0.1751], ["N", 0.6667, 0.3333, 0.1751], ["N", 0.8333, 0.6667, 0.1751], ["N", 0.8333, 0.1667, 0.1751], ["Ga", 0.0, 0.5, 0.2158], ["Ga", 0.1667, 0.8333, 0.2158], ["Ga", 0.0, 0.0, 0.2158], ["Ga", 0.1667, 0.3333, 0.2158], ["Ga", 0.3333, 0.6667, 0.2158], ["Ga", 0.3333, 0.1667, 0.2158], ["Ga", 0.5, 0.5, 0.2158], ["Ga", 0.6667, 0.8333, 0.2158], ["Ga", 0.5, 0.0, 0.2158], ["Ga", 0.6667, 0.3333, 0.2158], ["Ga", 0.8333, 0.6667, 0.2158], ["Ga", 0.8333, 0.1667, 0.2158], ["N", 0.1667, 0.6667, 0.2291], ["N", 0.3333, 1.0, 0.2291], ["N", 0.1667, 0.1667, 0.2291], ["N", 0.3333, 0.5, 0.2291], ["N", 0.5, 0.8333, 0.2291], ["N", 0.5, 0.3333, 0.2291], ["N", 0.6667, 0.6667, 0.2291], ["N", 0.8333, 1.0, 0.2291], ["N", 0.6667, 0.1667, 0.2291], ["N", 0.8333, 0.5, 0.2291], ["N", 0.0, 0.8333, 0.2291], ["N", 1.0, 0.3333, 0.2291], ["H", 0.3333, 1.0, 0.2503], ["H", 0.1667, 0.1667, 0.2503], ["H", 0.3333, 0.5, 0.2503], ["H", 0.5, 0.8333, 0.2503], ["H", 0.6667, 0.6667, 0.2503], ["H", 0.6667, 0.1667, 0.2503], ["H", 0.8333, 0.5, 0.2503], ["H", 0.0, 0.8333, 0.2503], ["H", 1.0, 0.3333, 0.2503], ["La", 0.1054, 0.5339, 0.7073], ["O", 0.2507, 0.6574, 0.818], ["O", 0.5055, 0.3256, 0.909], ["O", 0.6726, 0.4761, 0.6939], ["O", 0.7432, 0.7706, 0.9137], ["O", 0.113, 0.2768, 0.7755], ["Ga", 0.5578, 0.5299, 0.7818], ["Ga", 0.5234, 0.016, 0.6866], ["O", 0.8076, 0.3892, 0.8316], ["Ga", 0.3922, 0.4225, 0.8358], ["O", 0.1569, 0.0854, 0.8094], ["O", 0.5791, 0.101, 0.9113], ["O", 0.3267, 0.1544, 0.7601], ["O", 0.8666, 0.182, 0.6195], ["La", 0.9989, 0.2359, 0.9311], ["Ga", 0.1811, 0.783, 0.8176], ["O", 0.9948, 0.5019, 0.6202], ["O", 0.8779, 0.3458, 0.6726], ["O", 0.1972, 0.4353, 0.6741], ["O", 0.7298, 0.5716, 0.7978], ["Ga", 0.6775, 0.879, 0.7879], ["O", 0.9139, 0.1623, 0.8386], ["Ga", 0.408, 0.0754, 0.781], ["Ga", 0.0144, 0.8617, 0.727], ["La", 0.7925, 0.2686, 0.8746], ["O", 0.6907, 0.0742, 0.7063], ["Ga", 0.7707, 0.9644, 0.8413], ["O", 0.5091, 0.1576, 0.6694], ["N", 0.2869, 0.007, 0.9083], ["O", 0.1733, 0.3363, 0.6209], ["O", 0.2584, 0.1986, 0.6862], ["N", 0.0171, 0.0021, 0.6275], ["O", 0.4955, 0.7852, 0.9131], ["La", 0.2387, 0.5742, 0.8741], ["O", 0.4478, 0.6069, 0.8479], ["O", 0.3419, 0.958, 0.8124], ["Ga", 0.6769, 0.5861, 0.7226], ["O", 0.6502, 0.9035, 0.7513], ["N", 0.5359, 0.1597, 0.8563], ["Ga", 0.5118, 0.8226, 0.9496], ["Ga", 0.8216, 0.8315, 0.9481], ["N", 0.9919, 0.0025, 0.9549], ["Ga", 0.5305, 0.1789, 0.632], ["N", 0.3456, 0.6615, 0.9623], ["O", 0.0067, 0.9909, 0.7529], ["O", 0.3632, 0.9923, 0.7057], ["Ga", 0.1664, 0.827, 0.8897], ["O", 0.3414, 0.4905, 0.9089], ["Ga", 0.3212, 0.4953, 0.6409], ["O", 0.4881, 0.4776, 0.9609], ["O", 0.023, 0.5249, 0.9619], ["Ga", 0.1557, 0.6583, 0.6358], ["O", 0.7239, 0.0208, 0.8759], ["Ga", 0.0205, 0.1716, 0.6328], ["N", 0.3418, 0.6974, 0.724], ["Ga", 0.4714, 0.7068, 0.6921], ["O", 0.1599, 0.8176, 0.6221], ["Ga", 0.4409, 0.7138, 0.8177], ["N", 0.579, 0.4465, 0.7499], ["Ga", 0.8511, 0.3267, 0.6344], ["O", 0.4782, 0.5028, 0.6195], ["La", 0.8873, 0.5733, 0.9261], ["O", 0.7764, 0.5267, 0.8843], ["Ga", 0.487, 0.7214, 0.7481], ["La", 0.8516, 0.6363, 0.8417], ["O", 0.3948, 0.3855, 0.7992], ["O", 0.1826, 0.35, 0.9621], ["O", 0.0878, 0.6554, 0.671], ["O", 0.5756, 0.2349, 0.795], ["Ga", 0.312, 0.8535, 0.7317], ["O", 0.1959, 0.8306, 0.9623], ["Ga", 0.6071, 0.3089, 0.8309], ["Ga", 0.4535, 0.1539, 0.8914], ["O", 0.5713, 0.6718, 0.7197], ["O", 0.3566, 0.1511, 0.6217], ["O", 0.8028, 0.149, 0.9623], ["Ga", 0.6772, 0.3601, 0.7649], ["La", 0.9501, 0.3255, 0.8001], ["O", 0.0354, 0.3511, 0.8843], ["Ga", 0.3401, 0.4993, 0.9466], ["N", 0.0168, 0.2635, 0.7181], ["O", 0.8739, 0.4595, 0.7689], ["Ga", 0.6268, 0.6616, 0.6381], ["N", 0.024, 0.083, 0.8953], ["Ga", 0.9833, 0.1521, 0.7499], ["O", 0.8521, 0.7002, 0.74], ["Ga", 0.6547, 0.0725, 0.7457], ["La", 0.8333, 0.569, 0.6601], ["Ga", 0.1399, 0.2619, 0.6907], ["O", 0.475, 0.5898, 0.6653], ["O", 0.6663, 0.8305, 0.9653], ["O", 0.2194, 0.3469, 0.8496], ["Ga", 0.8927, 0.6367, 0.7739], ["O", 0.5576, 0.4335, 0.8465], ["La", 0.4626, 0.2583, 0.7132], ["Ga", 0.863, 0.197, 0.6929], ["N", 0.6953, 0.3368, 0.6226], ["Ga", 0.8933, 0.8846, 0.8893], ["O", 0.1222, 0.7789, 0.7347], ["O", 0.953, 0.1194, 0.67], ["O", 0.8423, 0.9222, 0.8042], ["Ga", 0.2441, 0.2243, 0.7843], ["N", 0.3362, 0.1504, 0.9612], ["O", 0.7794, 0.6472, 0.6202], ["O", 0.4478, 0.9618, 0.7591], ["Ga", 0.9093, 0.9206, 0.6611], ["O", 0.6496, 0.3226, 0.9613], ["N", 0.4929, 0.8551, 0.6712], ["Ga", 0.3403, 0.9976, 0.9464], ["O", 0.1555, 0.6684, 0.9108], ["N", 0.3174, 0.657, 0.6231], ["O", 0.3999, 0.8611, 0.8674], ["Ga", 0.6902, 0.1976, 0.9426], ["Ga", 0.4833, 0.9877, 0.8378], ["O", 0.4971, 0.9825, 0.9616], ["O", 0.8383, 0.3268, 0.9208], ["O", 0.6351, 0.8171, 0.6198], ["Ga", 0.0125, 0.938, 0.7928], ["Ga", 0.1894, 0.6683, 0.9484], ["O", 0.8219, 0.6745, 0.9626], ["La", 0.2284, 0.9948, 0.6593], ["O", 0.7983, 0.8195, 0.8563], ["N", 0.5932, 0.9116, 0.8211], ["N", 0.5214, 0.6801, 0.7847], ["Ga", 0.4801, 0.3132, 0.9469], ["O", 0.7607, 0.7503, 0.6673], ["O", 0.0231, 0.9057, 0.6894], ["N", 0.0053, 0.8173, 0.9058], ["O", 0.5051, 0.0008, 0.619], ["Ga", 0.0595, 0.2094, 0.8656], ["La", 0.5732, 0.5665, 0.8909], ["O", 0.8272, 0.1549, 0.7672], ["O", 0.6279, 0.2215, 0.7392], ["Ga", 0.1093, 0.0067, 0.9224], ["Ga", 0.5514, 0.935, 0.8916], ["O", 0.1105, 0.7391, 0.8547], ["Ga", 0.4838, 0.8331, 0.6338], ["N", 0.0225, 0.7703, 0.7985]]}, "structure_after_r2scan": {"lattice_angstrom": [[9.567, 5.524, 0.0], [-9.567, 5.524, 0.0], [0.0, 0.0, 48.141]], "sites_fractional": [["Ga", 0.9995, 0.5017, 0.5808], ["Ga", 0.1664, 0.8337, 0.5836], ["Ga", 0.9993, 0.9913, 0.5873], ["Ga", 0.169, 0.3345, 0.5817], ["Ga", 0.3288, 0.6624, 0.5829], ["Ga", 0.3345, 0.1663, 0.5837], ["Ga", 0.4974, 0.4985, 0.5822], ["Ga", 0.6628, 0.8311, 0.5817], ["Ga", 0.4992, 0.0006, 0.5802], ["Ga", 0.6737, 0.3396, 0.5831], ["Ga", 0.8255, 0.6639, 0.5834], ["Ga", 0.8339, 0.1646, 0.5806], ["N", 0.1662, 0.6679, 0.5691], ["N", 0.3306, 0.999, 0.569], ["N", 0.1643, 0.1624, 0.5711], ["N", 0.3315, 0.4994, 0.5686], ["N", 0.4958, 0.831, 0.569], ["N", 0.5019, 0.3331, 0.5699], ["N", 0.6626, 0.6658, 0.5685], ["N", 0.8352, 0.9967, 0.5705], ["N", 0.6687, 0.168, 0.5688], ["N", 0.8348, 0.5041, 0.5687], ["N", 0.9971, 0.8299, 0.5709], ["N", 0.0013, 0.3344, 0.5688], ["Ga", 0.1671, 0.6676, 0.5288], ["Ga", 0.3323, 0.9998, 0.5288], ["Ga", 0.166, 0.1651, 0.5299], ["Ga", 0.3333, 0.5002, 0.5285], ["Ga", 0.4992, 0.8326, 0.5287], ["Ga", 0.5002, 0.3331, 0.5293], ["Ga", 0.6663, 0.6663, 0.5286], ["Ga", 0.8345, 0.9991, 0.5294], ["Ga", 0.667, 0.1674, 0.5285], ["Ga", 0.8331, 0.5008, 0.5286], ["Ga", 0.9994, 0.8332, 0.5299], ["Ga", 0.0007, 0.3339, 0.5285], ["N", 0.0, 0.5, 0.5156], ["N", 0.1667, 0.8333, 0.5156], ["N", 0.0, 0.0, 0.5156], ["N", 0.1667, 0.3333, 0.5156], ["N", 0.3333, 0.6667, 0.5156], ["N", 0.3333, 0.1667, 0.5156], ["N", 0.5, 0.5, 0.5156], ["N", 0.6667, 0.8333, 0.5156], ["N", 0.5, 0.0, 0.5156], ["N", 0.6667, 0.3333, 0.5156], ["N", 0.8333, 0.6667, 0.5156], ["N", 0.8333, 0.1667, 0.5156], ["Ga", 0.0, 0.5, 0.4749], ["Ga", 0.1667, 0.8333, 0.4749], ["Ga", 0.0, 0.0, 0.4749], ["Ga", 0.1667, 0.3333, 0.4749], ["Ga", 0.3333, 0.6667, 0.4749], ["Ga", 0.3333, 0.1667, 0.4749], ["Ga", 0.5, 0.5, 0.4749], ["Ga", 0.6667, 0.8333, 0.4749], ["Ga", 0.5, 0.0, 0.4749], ["Ga", 0.6667, 0.3333, 0.4749], ["Ga", 0.8333, 0.6667, 0.4749], ["Ga", 0.8333, 0.1667, 0.4749], ["N", 0.1667, 0.6667, 0.4616], ["N", 0.3333, 1.0, 0.4616], ["N", 0.1667, 0.1667, 0.4616], ["N", 0.3333, 0.5, 0.4616], ["N", 0.5, 0.8333, 0.4616], ["N", 0.5, 0.3333, 0.4616], ["N", 0.6667, 0.6667, 0.4616], ["N", 0.8333, 1.0, 0.4616], ["N", 0.6667, 0.1667, 0.4616], ["N", 0.8333, 0.5, 0.4616], ["N", 0.0, 0.8333, 0.4616], ["N", 1.0, 0.3333, 0.4616], ["Ga", 0.1667, 0.6667, 0.421], ["Ga", 0.3333, 1.0, 0.421], ["Ga", 0.1667, 0.1667, 0.421], ["Ga", 0.3333, 0.5, 0.421], ["Ga", 0.5, 0.8333, 0.421], ["Ga", 0.5, 0.3333, 0.421], ["Ga", 0.6667, 0.6667, 0.421], ["Ga", 0.8333, 1.0, 0.421], ["Ga", 0.6667, 0.1667, 0.421], ["Ga", 0.8333, 0.5, 0.421], ["Ga", 0.0, 0.8333, 0.421], ["Ga", 1.0, 0.3333, 0.421], ["N", 0.0, 0.5, 0.4077], ["N", 0.1667, 0.8333, 0.4077], ["N", 0.0, 0.0, 0.4077], ["N", 0.1667, 0.3333, 0.4077], ["N", 0.3333, 0.6667, 0.4077], ["N", 0.3333, 0.1667, 0.4077], ["N", 0.5, 0.5, 0.4077], ["N", 0.6667, 0.8333, 0.4077], ["N", 0.5, 0.0, 0.4077], ["N", 0.6667, 0.3333, 0.4077], ["N", 0.8333, 0.6667, 0.4077], ["N", 0.8333, 0.1667, 0.4077], ["Ga", 0.0, 0.5, 0.367], ["Ga", 0.1667, 0.8333, 0.367], ["Ga", 0.0, 0.0, 0.367], ["Ga", 0.1667, 0.3333, 0.367], ["Ga", 0.3333, 0.6667, 0.367], ["Ga", 0.3333, 0.1667, 0.367], ["Ga", 0.5, 0.5, 0.367], ["Ga", 0.6667, 0.8333, 0.367], ["Ga", 0.5, 0.0, 0.367], ["Ga", 0.6667, 0.3333, 0.367], ["Ga", 0.8333, 0.6667, 0.367], ["Ga", 0.8333, 0.1667, 0.367], ["N", 0.1667, 0.6667, 0.3537], ["N", 0.3333, 1.0, 0.3537], ["N", 0.1667, 0.1667, 0.3537], ["N", 0.3333, 0.5, 0.3537], ["N", 0.5, 0.8333, 0.3537], ["N", 0.5, 0.3333, 0.3537], ["N", 0.6667, 0.6667, 0.3537], ["N", 0.8333, 1.0, 0.3537], ["N", 0.6667, 0.1667, 0.3537], ["N", 0.8333, 0.5, 0.3537], ["N", 0.0, 0.8333, 0.3537], ["N", 1.0, 0.3333, 0.3537], ["H", 0.3333, 1.0, 0.3325], ["H", 0.1667, 0.1667, 0.3325], ["H", 0.3333, 0.5, 0.3325], ["H", 0.5, 0.8333, 0.3325], ["H", 0.6667, 0.6667, 0.3325], ["H", 0.6667, 0.1667, 0.3325], ["H", 0.8333, 0.5, 0.3325], ["H", 0.0, 0.8333, 0.3325], ["H", 1.0, 0.3333, 0.3325], ["Ga", 0.0027, 0.5021, 0.9995], ["Ga", 0.1687, 0.8342, 0.0011], ["Ga", 0.007, 0.0062, 0.9948], ["Ga", 0.169, 0.3346, 0.0003], ["Ga", 0.3349, 0.6657, 0.002], ["Ga", 0.3327, 0.1659, 0.9997], ["Ga", 0.5022, 0.5008, 0.0008], ["Ga", 0.6698, 0.8356, 0.0034], ["Ga", 0.4991, 0.9997, 0.0015], ["Ga", 0.6657, 0.3341, 0.0008], ["Ga", 0.8347, 0.6694, 1.0], ["Ga", 0.8299, 0.1637, 0.0], ["N", 0.1681, 0.6672, 0.0141], ["N", 0.334, 0.0002, 0.0142], ["N", 0.1665, 0.1671, 0.0127], ["N", 0.3357, 0.4996, 0.0141], ["N", 0.5012, 0.8348, 0.0145], ["N", 0.5006, 0.3345, 0.0137], ["N", 0.6669, 0.6659, 0.0141], ["N", 0.8399, 0.0029, 0.0131], ["N", 0.6654, 0.1673, 0.0135], ["N", 0.8345, 0.501, 0.0126], ["N", 0.0028, 0.8377, 0.0122], ["N", 0.9992, 0.333, 0.0125], ["Ga", 0.1665, 0.6668, 0.0542], ["Ga", 0.3333, 0.0002, 0.0542], ["Ga", 0.1657, 0.1657, 0.0532], ["Ga", 0.3336, 0.4994, 0.0543], ["Ga", 0.4999, 0.8337, 0.0547], ["Ga", 0.4997, 0.3332, 0.054], ["Ga", 0.6666, 0.6658, 0.0544], ["Ga", 0.8362, 0.0014, 0.0535], ["Ga", 0.6667, 0.1668, 0.0541], ["Ga", 0.8338, 0.5004, 0.0535], ["Ga", 0.0004, 0.8351, 0.0531], ["Ga", 1.0, 0.3334, 0.0534], ["N", 0.0, 0.5, 0.0672], ["N", 0.1667, 0.8333, 0.0672], ["N", 0.0, 0.0, 0.0672], ["N", 0.1667, 0.3333, 0.0672], ["N", 0.3333, 0.6667, 0.0672], ["N", 0.3333, 0.1667, 0.0672], ["N", 0.5, 0.5, 0.0672], ["N", 0.6667, 0.8333, 0.0672], ["N", 0.5, 0.0, 0.0672], ["N", 0.6667, 0.3333, 0.0672], ["N", 0.8333, 0.6667, 0.0672], ["N", 0.8333, 0.1667, 0.0672], ["Ga", 0.0, 0.5, 0.1079], ["Ga", 0.1667, 0.8333, 0.1079], ["Ga", 0.0, 0.0, 0.1079], ["Ga", 0.1667, 0.3333, 0.1079], ["Ga", 0.3333, 0.6667, 0.1079], ["Ga", 0.3333, 0.1667, 0.1079], ["Ga", 0.5, 0.5, 0.1079], ["Ga", 0.6667, 0.8333, 0.1079], ["Ga", 0.5, 0.0, 0.1079], ["Ga", 0.6667, 0.3333, 0.1079], ["Ga", 0.8333, 0.6667, 0.1079], ["Ga", 0.8333, 0.1667, 0.1079], ["N", 0.1667, 0.6667, 0.1212], ["N", 0.3333, 1.0, 0.1212], ["N", 0.1667, 0.1667, 0.1212], ["N", 0.3333, 0.5, 0.1212], ["N", 0.5, 0.8333, 0.1212], ["N", 0.5, 0.3333, 0.1212], ["N", 0.6667, 0.6667, 0.1212], ["N", 0.8333, 1.0, 0.1212], ["N", 0.6667, 0.1667, 0.1212], ["N", 0.8333, 0.5, 0.1212], ["N", 0.0, 0.8333, 0.1212], ["N", 1.0, 0.3333, 0.1212], ["Ga", 0.1667, 0.6667, 0.1618], ["Ga", 0.3333, 1.0, 0.1618], ["Ga", 0.1667, 0.1667, 0.1618], ["Ga", 0.3333, 0.5, 0.1618], ["Ga", 0.5, 0.8333, 0.1618], ["Ga", 0.5, 0.3333, 0.1618], ["Ga", 0.6667, 0.6667, 0.1618], ["Ga", 0.8333, 1.0, 0.1618], ["Ga", 0.6667, 0.1667, 0.1618], ["Ga", 0.8333, 0.5, 0.1618], ["Ga", 0.0, 0.8333, 0.1618], ["Ga", 1.0, 0.3333, 0.1618], ["N", 0.0, 0.5, 0.1751], ["N", 0.1667, 0.8333, 0.1751], ["N", 0.0, 0.0, 0.1751], ["N", 0.1667, 0.3333, 0.1751], ["N", 0.3333, 0.6667, 0.1751], ["N", 0.3333, 0.1667, 0.1751], ["N", 0.5, 0.5, 0.1751], ["N", 0.6667, 0.8333, 0.1751], ["N", 0.5, 0.0, 0.1751], ["N", 0.6667, 0.3333, 0.1751], ["N", 0.8333, 0.6667, 0.1751], ["N", 0.8333, 0.1667, 0.1751], ["Ga", 0.0, 0.5, 0.2158], ["Ga", 0.1667, 0.8333, 0.2158], ["Ga", 0.0, 0.0, 0.2158], ["Ga", 0.1667, 0.3333, 0.2158], ["Ga", 0.3333, 0.6667, 0.2158], ["Ga", 0.3333, 0.1667, 0.2158], ["Ga", 0.5, 0.5, 0.2158], ["Ga", 0.6667, 0.8333, 0.2158], ["Ga", 0.5, 0.0, 0.2158], ["Ga", 0.6667, 0.3333, 0.2158], ["Ga", 0.8333, 0.6667, 0.2158], ["Ga", 0.8333, 0.1667, 0.2158], ["N", 0.1667, 0.6667, 0.2291], ["N", 0.3333, 1.0, 0.2291], ["N", 0.1667, 0.1667, 0.2291], ["N", 0.3333, 0.5, 0.2291], ["N", 0.5, 0.8333, 0.2291], ["N", 0.5, 0.3333, 0.2291], ["N", 0.6667, 0.6667, 0.2291], ["N", 0.8333, 1.0, 0.2291], ["N", 0.6667, 0.1667, 0.2291], ["N", 0.8333, 0.5, 0.2291], ["N", 0.0, 0.8333, 0.2291], ["N", 1.0, 0.3333, 0.2291], ["H", 0.3333, 1.0, 0.2503], ["H", 0.1667, 0.1667, 0.2503], ["H", 0.3333, 0.5, 0.2503], ["H", 0.5, 0.8333, 0.2503], ["H", 0.6667, 0.6667, 0.2503], ["H", 0.6667, 0.1667, 0.2503], ["H", 0.8333, 0.5, 0.2503], ["H", 0.0, 0.8333, 0.2503], ["H", 1.0, 0.3333, 0.2503], ["La", 0.1092, 0.5438, 0.7077], ["O", 0.2538, 0.6695, 0.818], ["O", 0.5051, 0.3339, 0.9091], ["O", 0.6751, 0.4844, 0.6945], ["O", 0.7427, 0.7806, 0.9134], ["O", 0.1162, 0.2882, 0.7751], ["Ga", 0.5602, 0.5403, 0.7822], ["Ga", 0.5238, 0.0227, 0.6868], ["O", 0.8086, 0.4002, 0.832], ["Ga", 0.3912, 0.4333, 0.8357], ["O", 0.157, 0.0974, 0.8101], ["O", 0.579, 0.1088, 0.9118], ["O", 0.3278, 0.1646, 0.7604], ["O", 0.8684, 0.1849, 0.6193], ["La", 0.0007, 0.2438, 0.9305], ["Ga", 0.183, 0.7937, 0.8176], ["O", 0.9962, 0.5052, 0.6201], ["O", 0.8757, 0.3497, 0.6722], ["O", 0.1986, 0.442, 0.674], ["O", 0.7326, 0.5853, 0.7983], ["Ga", 0.6794, 0.8896, 0.7881], ["O", 0.9129, 0.1727, 0.839], ["Ga", 0.4096, 0.0864, 0.7814], ["Ga", 0.0167, 0.8706, 0.7273], ["La", 0.7933, 0.2757, 0.8743], ["O", 0.6912, 0.0808, 0.7062], ["Ga", 0.7708, 0.9742, 0.8414], ["O", 0.5082, 0.163, 0.6692], ["N", 0.2878, 0.0144, 0.9083], ["O", 0.1752, 0.3392, 0.621], ["O", 0.26, 0.2063, 0.6863], ["N", 0.0178, 0.0053, 0.6277], ["O", 0.4911, 0.7914, 0.9128], ["La", 0.2408, 0.5851, 0.874], ["O", 0.4492, 0.6177, 0.8483], ["O", 0.3426, 0.9696, 0.8127], ["Ga", 0.679, 0.5957, 0.7231], ["O", 0.651, 0.9134, 0.7515], ["N", 0.538, 0.1698, 0.8565], ["Ga", 0.5105, 0.8268, 0.9493], ["Ga", 0.8212, 0.8386, 0.9478], ["N", 0.9923, 0.0079, 0.9547], ["Ga", 0.5321, 0.1829, 0.632], ["N", 0.3455, 0.6654, 0.9622], ["O", 0.009, 0.0011, 0.7529], ["O", 0.3658, 0.0019, 0.7063], ["Ga", 0.1679, 0.8361, 0.8895], ["O", 0.3399, 0.4953, 0.9088], ["Ga", 0.3227, 0.5005, 0.6412], ["O", 0.4873, 0.4819, 0.9611], ["O", 0.0239, 0.5303, 0.9616], ["Ga", 0.1563, 0.6618, 0.636], ["O", 0.7237, 0.0277, 0.8764], ["Ga", 0.0223, 0.175, 0.633], ["N", 0.3437, 0.7066, 0.7245], ["Ga", 0.472, 0.7142, 0.6925], ["O", 0.1646, 0.823, 0.6222], ["Ga", 0.4435, 0.7252, 0.8179], ["N", 0.5811, 0.4567, 0.7503], ["Ga", 0.8528, 0.3298, 0.6342], ["O", 0.4794, 0.5075, 0.6197], ["La", 0.8892, 0.5832, 0.9254], ["O", 0.7756, 0.5368, 0.8844], ["Ga", 0.4897, 0.7308, 0.7484], ["La", 0.8559, 0.6496, 0.842], ["O", 0.3962, 0.3967, 0.7992], ["O", 0.1828, 0.3543, 0.9619], ["O", 0.0858, 0.6587, 0.6709], ["O", 0.5762, 0.2463, 0.7953], ["Ga", 0.3141, 0.8626, 0.7324], ["O", 0.1969, 0.8358, 0.9622], ["Ga", 0.6082, 0.3201, 0.8314], ["Ga", 0.455, 0.1625, 0.8915], ["O", 0.5736, 0.6813, 0.7198], ["O", 0.3585, 0.1553, 0.6214], ["O", 0.8043, 0.1575, 0.962], ["Ga", 0.6787, 0.37, 0.7652], ["La", 0.9514, 0.3339, 0.8002], ["O", 0.0374, 0.3611, 0.8844], ["Ga", 0.3401, 0.504, 0.9464], ["N", 0.018, 0.272, 0.718], ["O", 0.8754, 0.4702, 0.7695], ["Ga", 0.6282, 0.6664, 0.6386], ["N", 0.0264, 0.0927, 0.8948], ["Ga", 0.9849, 0.1618, 0.75], ["O", 0.8543, 0.7101, 0.7402], ["Ga", 0.6568, 0.0825, 0.7458], ["La", 0.8323, 0.5695, 0.6604], ["Ga", 0.1403, 0.2685, 0.6908], ["O", 0.4764, 0.5976, 0.6656], ["O", 0.6655, 0.8361, 0.9651], ["O", 0.216, 0.3608, 0.8482], ["Ga", 0.8935, 0.6472, 0.7744], ["O", 0.5551, 0.4417, 0.8468], ["La", 0.4638, 0.2656, 0.7137], ["Ga", 0.8642, 0.2036, 0.693], ["N", 0.697, 0.3396, 0.6223], ["Ga", 0.8933, 0.8947, 0.8891], ["O", 0.1241, 0.7874, 0.7345], ["O", 0.955, 0.1253, 0.6701], ["O", 0.8455, 0.9367, 0.8042], ["Ga", 0.2457, 0.235, 0.7847], ["N", 0.3368, 0.1554, 0.9611], ["O", 0.7799, 0.6503, 0.6205], ["O", 0.4497, 0.9736, 0.7593], ["Ga", 0.911, 0.9255, 0.6614], ["O", 0.6492, 0.3281, 0.9614], ["N", 0.4822, 0.8579, 0.6713], ["Ga", 0.3411, 0.0031, 0.9461], ["O", 0.1557, 0.6768, 0.9107], ["N", 0.3178, 0.6603, 0.6231], ["O", 0.3985, 0.8718, 0.8676], ["Ga", 0.6935, 0.2077, 0.9422], ["Ga", 0.484, 0.998, 0.838], ["O", 0.495, 0.9847, 0.9617], ["O", 0.8397, 0.3369, 0.9205], ["O", 0.6339, 0.8196, 0.62], ["Ga", 0.0143, 0.9492, 0.7931], ["Ga", 0.1902, 0.6737, 0.9482], ["O", 0.8212, 0.6804, 0.9623], ["La", 0.2311, 0.0018, 0.6598], ["O", 0.7979, 0.8284, 0.8561], ["N", 0.5948, 0.9231, 0.8212], ["N", 0.5244, 0.691, 0.7851], ["Ga", 0.4802, 0.3186, 0.9469], ["O", 0.7616, 0.756, 0.6676], ["O", 0.0254, 0.9123, 0.6896], ["N", 0.0052, 0.8257, 0.905], ["O", 0.508, 0.0052, 0.6189], ["Ga", 0.0615, 0.2204, 0.8653], ["La", 0.5736, 0.5749, 0.8906], ["O", 0.8293, 0.1655, 0.7672], ["O", 0.6328, 0.2328, 0.7393], ["Ga", 0.1097, 0.0133, 0.9219], ["Ga", 0.5503, 0.9432, 0.8916], ["O", 0.1108, 0.7463, 0.8546], ["Ga", 0.4834, 0.8368, 0.6341], ["N", 0.0258, 0.7824, 0.7985]]}, "definitions": "The barrier for holes is the channel's valence edge less the insulator's, and that for electrons is the insulator's conduction edge less the channel's. By our own rule, the glass's valence edge passes over one filled level for every 20 anions, which in oxides usually puts it 0.2 to 0.7 eV under the highest, and with nitrogen can put it further. Its conduction edge passes over up to as many empty levels that are spread over fewer than ten atoms.", "run_times": ["r²SCAN and HSE06 on the channel's crystal (4 atoms): 11 s on 16 vCPUs (Intel Xeon).", "melt, quench and vibrations of the glass with PET-MAD, 6 runs (118 atoms): 1,920 to 2,271 s each on 4 vCPUs (AMD EPYC).", "r²SCAN relaxation of the glass in the DFT code, 6 runs (118 atoms): 245 to 579 s each on 16 vCPUs (AMD EPYC, Intel Xeon).", "levels of the glass in the DFT code, once with HSE06 and twice with dielectric-dependent PBE0, 6 runs (118 atoms): 449 to 934 s each on 16 vCPUs (AMD EPYC, Intel Xeon).", "melt and quench of the insulator on the channel with PET-MAD, 10 runs (306 atoms): 1,355 to 2,861 s each on 16 vCPUs (AMD EPYC).", "r²SCAN relaxation of the stack in the DFT code, 10 runs (396 atoms): 473 to 1,225 s each on 16 vCPUs (AMD EPYC, Intel Xeon)."]}